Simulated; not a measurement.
{"material": "amorphous La₀.₇Be₀.₃O₁.₃₅ on SiGe", "family": "amorphous insulators on silicon, germanium and other cubic channels", "design": {"channel": "SiGe", "host": "La", "guest": "Be", "share": 0.3, "nitrogen": 0}, "what": "one periodic stack of amorphous La₀.₇Be₀.₃O₁.₃₅ and SiGe(001), with two interfaces", "formula": "Be15La34Ge44O82Si44", "method": "A stack is periodic, with two abrupt interfaces on SiGe(001), and has no native oxide, interlayer, hydrogen or fixed charge. The insulator has just enough extra anions to take the electrons of the faces' cut bonds. The channel is an unstrained, ordered cell of eight atoms, and not a random alloy. The insulator was melted and quenched between the faces by the learned potential PET-MAD, with every mass set to 25 u, under restraints that keep the channel whole, its back bonds free of anions, the anions apart and the film unpolarised. Then r²SCAN relaxed it for up to about eight steps at one k-point, with the channel's inner planes held, and lined up the two sides by the potentials at their atoms. The insulator's edges are medians over 6 cells of the glass alone, which PET-MAD quenched and r²SCAN relaxed. They are from PBE0 with 1/ε∞ of exact exchange, in one snapshot of PET-MAD's zero-point and 300 K vibrations. The channel's edges are HSE06's at r²SCAN's lattice, with the valence edge raised as spin–orbit coupling raises r²SCAN's. The code is our DFT code, but for the channel's lattice and spin–orbit shift and the glass's ε∞, which are VASP's.", "check_against_measurements": {"summary": "This method failed its check, against internal photoemission from one group on 12 channels and photoemission from seven groups on silicon. Between channels, a change in the insulator's conduction edge over the channel's valence edge was 0.68 eV off (root mean square), where 0.5 was allowed and predicting no change gives 0.70. A change of insulator was 0.69 eV off for electrons, against 0.64, and 0.87 for holes, against 0.92. Without silica, both were about twice as far off as predicting no change. Against internal photoemission, the conduction edges of insulators other than silica lay 0.5 eV too low on silicon, on average, and 0.5 eV too high on germanium. Barriers for holes were 0.7 eV too high on average, and Al₂O₃'s and HfO₂'s on silicon 0.9 to 2.3 eV too high. Nine of the alloy channels weren't compared, SiGe among them. The channel's gap, which the barrier for electrons subtracts, is unchecked, as are the density, the permittivity and the bonds.", "properties": {}}, "caveats": ["The potential feels no long-range field, and it sets where the ions near the interface end up, and so the interface's dipole. Melting eight pairs again in r²SCAN moved their mean barriers by up to 0.7 eV, and the standard errors leave that out.", "A stack has a gap if r²SCAN gives it over 0.3 eV at its one k-point. The others are averaged in, and the mean is unsound if they are the majority.", "By our own rule, a cell is partly crystallised if its cations' strongest Bragg peak is over half a perfect crystal's. Glassy ones have 0.15 to 0.4 of it, and some lie between.", "The hybrid's gaps of these glasses can miss those of real films by about 2 eV either way. Silica's is 9.9 eV against a measured 8.9 (Afanas'ev and Stesmans, 2000)."], "this_stack": {"electron_barrier_ev": 2.283, "hole_barrier_ev": 2.511, "r2scan_gap_at_one_k_point_ev": 0.645}, "mean_of_all_stacks": {"electron_barrier_ev": 2.443, "hole_barrier_ev": 2.351, "percent_with_a_gap": 100.0}, "partly_crystallised": false, "strongest_bragg_peak_of_the_cations": 0.176, "mean_atom_of_the_channel_faces": {"bonds_to_insulator_anions": 2.062, "bonds_to_insulator_cations": 0.062, "bonds_along_the_face": 0.0, "share_with_under_four_bonds": 0.062}, "largest_force_left_ev_angstrom": 0.403, "quench_ps": 13.8, "structure_from_learned_potential": {"lattice_angstrom": [[11.106, 0.0, 0.0], [0.0, 11.106, 0.0], [0.0, 0.0, 31.739]], "sites_fractional": [["Si", 0.9814, 0.9692, 0.4339], ["Ge", 0.2565, 0.2885, 0.4346], ["Si", 0.9935, 0.4878, 0.4392], ["Ge", 0.3115, 0.7731, 0.4387], ["Si", 0.519, 0.0289, 0.4358], ["Ge", 0.7718, 0.2617, 0.438], ["Si", 0.4912, 0.4485, 0.4441], ["Ge", 0.7589, 0.7695, 0.4328], ["Si", 0.117, 0.3875, 0.3891], ["Ge", 0.3762, 0.133, 0.3944], ["Si", 0.1319, 0.8585, 0.3967], ["Ge", 0.3993, 0.6174, 0.3931], ["Si", 0.6278, 0.3765, 0.3938], ["Ge", 0.8856, 0.1223, 0.3931], ["Si", 0.6144, 0.8826, 0.3923], ["Ge", 0.8817, 0.6226, 0.3947], ["Si", 0.0045, 0.2502, 0.3491], ["Ge", 0.2445, 0.9999, 0.3526], ["Si", 0.0053, 0.7479, 0.3505], ["Ge", 0.2528, 0.5096, 0.3493], ["Si", 0.505, 0.2517, 0.35], ["Ge", 0.7473, 0.0037, 0.3501], ["Si", 0.5049, 0.7518, 0.3485], ["Ge", 0.7485, 0.504, 0.3504], ["Si", 0.1223, 0.125, 0.3062], ["Ge", 0.3778, 0.375, 0.3062], ["Si", 0.1223, 0.625, 0.3062], ["Ge", 0.3778, 0.875, 0.3062], ["Si", 0.6223, 0.125, 0.3062], ["Ge", 0.8778, 0.375, 0.3062], ["Si", 0.6223, 0.625, 0.3062], ["Ge", 0.8778, 0.875, 0.3062], ["Si", 0.0027, 0.0, 0.2624], ["Ge", 0.2472, 0.25, 0.2624], ["Si", 0.0027, 0.5, 0.2624], ["Ge", 0.2472, 0.75, 0.2624], ["Si", 0.5027, 0.0, 0.2624], ["Ge", 0.7472, 0.25, 0.2624], ["Si", 0.5027, 0.5, 0.2624], ["Ge", 0.7472, 0.75, 0.2624], ["Si", 0.1223, 0.375, 0.2187], ["Ge", 0.3778, 0.125, 0.2187], ["Si", 0.1223, 0.875, 0.2187], ["Ge", 0.3778, 0.625, 0.2187], ["Si", 0.6223, 0.375, 0.2187], ["Ge", 0.8778, 0.125, 0.2187], ["Si", 0.6223, 0.875, 0.2187], ["Ge", 0.8778, 0.625, 0.2187], ["Si", 0.0027, 0.25, 0.175], ["Ge", 0.2472, 0.0, 0.175], ["Si", 0.0027, 0.75, 0.175], ["Ge", 0.2472, 0.5, 0.175], ["Si", 0.5027, 0.25, 0.175], ["Ge", 0.7472, 0.0, 0.175], ["Si", 0.5027, 0.75, 0.175], ["Ge", 0.7472, 0.5, 0.175], ["Si", 0.1223, 0.125, 0.1312], ["Ge", 0.3778, 0.375, 0.1312], ["Si", 0.1223, 0.625, 0.1312], ["Ge", 0.3778, 0.875, 0.1312], ["Si", 0.6223, 0.125, 0.1312], ["Ge", 0.8778, 0.375, 0.1312], ["Si", 0.6223, 0.625, 0.1312], ["Ge", 0.8778, 0.875, 0.1312], ["Si", 0.9976, 0.0077, 0.0884], ["Ge", 0.2468, 0.248, 0.0854], ["Si", 0.0069, 0.4943, 0.084], ["Ge", 0.2513, 0.7477, 0.0867], ["Si", 0.5086, 0.9974, 0.0857], ["Ge", 0.7516, 0.2415, 0.0864], ["Si", 0.5014, 0.5032, 0.0868], ["Ge", 0.7585, 0.74, 0.0877], ["Si", 0.1185, 0.3631, 0.0366], ["Ge", 0.3852, 0.1275, 0.0421], ["Si", 0.1212, 0.8799, 0.0487], ["Ge", 0.391, 0.6368, 0.0397], ["Si", 0.6213, 0.3722, 0.046], ["Ge", 0.9022, 0.1448, 0.0397], ["Si", 0.642, 0.8701, 0.045], ["Ge", 0.8911, 0.6227, 0.0388], ["Si", 0.0774, 0.2456, 0.9724], ["Ge", 0.2367, 0.01, 0.0031], ["Si", 0.0048, 0.7753, 0.9996], ["Ge", 0.2679, 0.4875, 0.9997], ["Si", 0.4849, 0.2761, 0.9993], ["Ge", 0.7931, 0.9771, 0.003], ["Si", 0.5552, 0.7364, 0.9971], ["Ge", 0.7364, 0.5028, 0.0004], ["O", 0.9376, 0.7404, 0.5532], ["La", 0.1099, 0.1609, 0.726], ["La", 0.4219, 0.7106, 0.6802], ["O", 0.2727, 0.7073, 0.4911], ["La", 0.956, 0.5591, 0.593], ["Be", 0.1647, 0.4382, 0.912], ["O", 0.5201, 0.3366, 0.4782], ["O", 0.1847, 0.1897, 0.6535], ["O", 0.2687, 0.8449, 0.6598], ["Be", 0.8564, 0.7742, 0.846], ["La", 0.6551, 0.8861, 0.8962], ["O", 0.4292, 0.7408, 0.8129], ["O", 0.5303, 0.2253, 0.9539], ["O", 0.6342, 0.1173, 0.4459], ["O", 0.6658, 0.1777, 0.6899], ["O", 0.4312, 0.5306, 0.6475], ["O", 0.2888, 0.7535, 0.7484], ["La", 0.0717, 0.7907, 0.5042], ["O", 0.2418, 0.5299, 0.9451], ["La", 0.0299, 0.8864, 0.9037], ["Be", 0.3741, 0.9474, 0.6541], ["O", 0.6071, 0.0849, 0.8819], ["La", 0.3986, 0.8782, 0.5387], ["Be", 0.6767, 0.765, 0.7449], ["O", 0.2862, 0.9522, 0.954], ["O", 0.3716, 0.0618, 0.6856], ["O", 0.4963, 0.3674, 0.7866], ["La", 0.2555, 0.9267, 0.8114], ["La", 0.5778, 0.5764, 0.8125], ["O", 0.6912, 0.1065, 0.7721], ["La", 0.9115, 0.3321, 0.7898], ["O", 0.7449, 0.3378, 0.7489], ["O", 0.6643, 0.4164, 0.6673], ["O", 0.5425, 0.7158, 0.5421], ["Be", 0.7501, 0.1951, 0.734], ["O", 0.5143, 0.8917, 0.6626], ["La", 0.2439, 0.4176, 0.6453], ["O", 0.9544, 0.2231, 0.9451], ["O", 0.2498, 0.4404, 0.8687], ["O", 0.6265, 0.4348, 0.8643], ["La", 0.734, 0.8157, 0.5563], ["O", 0.0388, 0.0188, 0.4772], ["La", 0.1519, 0.994, 0.611], ["La", 0.894, 0.2181, 0.6156], ["Be", 0.7891, 0.3578, 0.527], ["O", 0.8517, 0.9191, 0.858], ["O", 0.7212, 0.7075, 0.8506], ["Be", 0.3248, 0.1761, 0.6641], ["O", 0.1593, 0.0405, 0.8693], ["O", 0.1906, 0.8869, 0.5494], ["O", 0.587, 0.9891, 0.5529], ["O", 0.0602, 0.5534, 0.4779], ["O", 0.4086, 0.2819, 0.6542], ["O", 0.9142, 0.7629, 0.7972], ["O", 0.4444, 0.4394, 0.5509], ["La", 0.2958, 0.3248, 0.8058], ["La", 0.6137, 0.2341, 0.8267], ["O", 0.7637, 0.4281, 0.952], ["La", 0.1135, 0.7871, 0.7064], ["O", 0.7662, 0.9631, 0.6119], ["O", 0.539, 0.7887, 0.7436], ["O", 0.7348, 0.013, 0.9523], ["O", 0.6827, 0.2471, 0.6089], ["Be", 0.4303, 0.7552, 0.8591], ["Be", 0.6672, 0.2811, 0.6568], ["O", 0.1907, 0.7774, 0.8706], ["O", 0.9436, 0.7071, 0.8797], ["O", 0.2587, 0.335, 0.7287], ["Be", 0.1615, 0.4499, 0.7352], ["La", 0.5837, 0.168, 0.5167], ["O", 0.3925, 0.0613, 0.7885], ["O", 0.8793, 0.8707, 0.4517], ["O", 0.9372, 0.4002, 0.6417], ["La", 0.5772, 0.0582, 0.6234], ["O", 0.5232, 0.5528, 0.4798], ["La", 0.3999, 0.0826, 0.9044], ["O", 0.2031, 0.2899, 0.488], ["Be", 0.2825, 0.598, 0.7469], ["Be", 0.8417, 0.6472, 0.7897], ["O", 0.8373, 0.2554, 0.8603], ["La", 0.5317, 0.0075, 0.7356], ["La", 0.0147, 0.2147, 0.5087], ["O", 0.2027, 0.5203, 0.7792], ["O", 0.9542, 0.6612, 0.6679], ["La", 0.8757, 0.9711, 0.7798], ["O", 0.1683, 0.3038, 0.936], ["O", 0.0996, 0.2312, 0.8017], ["O", 0.7786, 0.2387, 0.4958], ["O", 0.2154, 0.5641, 0.7018], ["O", 0.16, 0.5025, 0.5806], ["O", 0.0933, 0.7476, 0.9605], ["O", 0.9019, 0.867, 0.9792], ["La", 0.8263, 0.5278, 0.8877], ["O", 0.4439, 0.6393, 0.8855], ["O", 0.0231, 0.1268, 0.5716], ["La", 0.5947, 0.4998, 0.6011], ["O", 0.7415, 0.6643, 0.6092], ["O", 0.8998, 0.1548, 0.7348], ["O", 0.0141, 0.9299, 0.664], ["O", 0.8885, 0.531, 0.812], ["O", 0.6356, 0.6218, 0.9805], ["O", 0.4557, 0.0137, 0.4816], ["La", 0.3089, 0.748, 0.9346], ["La", 0.8272, 0.8318, 0.6612], ["O", 0.9029, 0.3553, 0.5542], ["O", 0.0949, 0.9602, 0.7589], ["La", 0.4921, 0.3901, 0.7138], ["O", 0.6757, 0.4287, 0.5343], ["O", 0.3709, 0.994, 0.6041], ["O", 0.4308, 0.5831, 0.7461], ["O", 0.7525, 0.8731, 0.7297], ["O", 0.0257, 0.4033, 0.7309], ["O", 0.4312, 0.8844, 0.8783], ["O", 0.3923, 0.3846, 0.9838], ["O", 0.906, 0.3749, 0.4524], ["La", 0.8524, 0.4898, 0.6999], ["Be", 0.545, 0.4363, 0.516], ["O", 0.0316, 0.4552, 0.8894], ["La", 0.2672, 0.498, 0.5181], ["La", 0.0528, 0.2242, 0.8758], ["La", 0.4375, 0.4349, 0.9062], ["O", 0.6974, 0.7295, 0.4823], ["O", 0.7329, 0.6409, 0.7573], ["La", 0.105, 0.6021, 0.8403], ["La", 0.7444, 0.2135, 0.9296], ["Be", 0.5834, 0.6653, 0.4996], ["O", 0.3434, 0.429, 0.4413], ["Be", 0.4233, 0.7274, 0.7657], ["O", 0.1251, 0.1093, 0.9813], ["O", 0.5153, 0.8102, 0.9561], ["O", 0.4194, 0.255, 0.8651]]}, "structure_after_r2scan": {"lattice_angstrom": [[11.106, 0.0, 0.0], [0.0, 11.106, 0.0], [0.0, 0.0, 31.739]], "sites_fractional": [["Si", 0.9843, 0.9665, 0.4338], ["Ge", 0.2613, 0.2963, 0.4338], ["Si", 0.9898, 0.4944, 0.448], ["Ge", 0.3222, 0.7889, 0.4454], ["Si", 0.5102, 0.0303, 0.4394], ["Ge", 0.7446, 0.2299, 0.438], ["Si", 0.5038, 0.4381, 0.4457], ["Ge", 0.7582, 0.7723, 0.4341], ["Si", 0.1057, 0.3887, 0.3942], ["Ge", 0.3748, 0.1358, 0.3955], ["Si", 0.1359, 0.8579, 0.395], ["Ge", 0.344, 0.6486, 0.3875], ["Si", 0.6311, 0.374, 0.392], ["Ge", 0.8848, 0.1176, 0.3929], ["Si", 0.6096, 0.8825, 0.3953], ["Ge", 0.8824, 0.6236, 0.3986], ["Si", 0.0025, 0.2509, 0.3502], ["Ge", 0.2463, 0.0015, 0.352], ["Si", 0.0038, 0.7463, 0.351], ["Ge", 0.2404, 0.4958, 0.3488], ["Si", 0.5035, 0.2507, 0.3499], ["Ge", 0.7427, 0.9993, 0.3502], ["Si", 0.5019, 0.7491, 0.3499], ["Ge", 0.7534, 0.506, 0.3508], ["Si", 0.1223, 0.125, 0.3062], ["Ge", 0.3778, 0.375, 0.3062], ["Si", 0.1223, 0.625, 0.3062], ["Ge", 0.3778, 0.875, 0.3062], ["Si", 0.6223, 0.125, 0.3062], ["Ge", 0.8778, 0.375, 0.3062], ["Si", 0.6223, 0.625, 0.3062], ["Ge", 0.8778, 0.875, 0.3062], ["Si", 0.0027, 0.0, 0.2624], ["Ge", 0.2472, 0.25, 0.2624], ["Si", 0.0027, 0.5, 0.2624], ["Ge", 0.2472, 0.75, 0.2624], ["Si", 0.5027, 0.0, 0.2624], ["Ge", 0.7472, 0.25, 0.2624], ["Si", 0.5027, 0.5, 0.2624], ["Ge", 0.7472, 0.75, 0.2624], ["Si", 0.1223, 0.375, 0.2187], ["Ge", 0.3778, 0.125, 0.2187], ["Si", 0.1223, 0.875, 0.2187], ["Ge", 0.3778, 0.625, 0.2187], ["Si", 0.6223, 0.375, 0.2187], ["Ge", 0.8778, 0.125, 0.2187], ["Si", 0.6223, 0.875, 0.2187], ["Ge", 0.8778, 0.625, 0.2187], ["Si", 0.0027, 0.25, 0.175], ["Ge", 0.2472, 0.0, 0.175], ["Si", 0.0027, 0.75, 0.175], ["Ge", 0.2472, 0.5, 0.175], ["Si", 0.5027, 0.25, 0.175], ["Ge", 0.7472, 0.0, 0.175], ["Si", 0.5027, 0.75, 0.175], ["Ge", 0.7472, 0.5, 0.175], ["Si", 0.1223, 0.125, 0.1312], ["Ge", 0.3778, 0.375, 0.1312], ["Si", 0.1223, 0.625, 0.1312], ["Ge", 0.3778, 0.875, 0.1312], ["Si", 0.6223, 0.125, 0.1312], ["Ge", 0.8778, 0.375, 0.1312], ["Si", 0.6223, 0.625, 0.1312], ["Ge", 0.8778, 0.875, 0.1312], ["Si", 0.9961, 0.008, 0.0896], ["Ge", 0.246, 0.248, 0.086], ["Si", 0.0052, 0.494, 0.0849], ["Ge", 0.2515, 0.7476, 0.0879], ["Si", 0.5075, 0.9976, 0.0867], ["Ge", 0.7503, 0.2423, 0.0874], ["Si", 0.499, 0.5036, 0.0875], ["Ge", 0.7576, 0.7406, 0.0882], ["Si", 0.1126, 0.3599, 0.0378], ["Ge", 0.3839, 0.1258, 0.043], ["Si", 0.119, 0.8784, 0.0513], ["Ge", 0.3862, 0.6353, 0.0403], ["Si", 0.6178, 0.3697, 0.0478], ["Ge", 0.8983, 0.1434, 0.0407], ["Si", 0.6385, 0.8708, 0.0461], ["Ge", 0.8888, 0.6212, 0.0397], ["Si", 0.0704, 0.242, 0.9744], ["Ge", 0.2322, 0.0079, 0.0064], ["Si", 0.002, 0.7764, 0.0026], ["Ge", 0.2612, 0.4851, 0.0024], ["Si", 0.4807, 0.2764, 0.0009], ["Ge", 0.7887, 0.9782, 0.0047], ["Si", 0.5504, 0.7337, 0.0001], ["Ge", 0.7325, 0.4999, 0.0039], ["O", 0.9357, 0.7337, 0.5525], ["La", 0.0915, 0.1606, 0.7266], ["La", 0.4086, 0.7061, 0.6836], ["O", 0.2761, 0.7109, 0.4938], ["La", 0.9636, 0.5336, 0.5775], ["Be", 0.1513, 0.4391, 0.9152], ["O", 0.5302, 0.333, 0.4803], ["O", 0.1874, 0.1867, 0.6561], ["O", 0.2628, 0.8485, 0.6629], ["Be", 0.8444, 0.7746, 0.85], ["La", 0.6433, 0.8837, 0.8991], ["O", 0.4326, 0.7324, 0.8163], ["O", 0.5238, 0.2297, 0.9549], ["O", 0.6313, 0.1116, 0.4494], ["O", 0.6643, 0.1833, 0.6852], ["O", 0.4318, 0.5312, 0.6486], ["O", 0.2817, 0.753, 0.7544], ["La", 0.0731, 0.7949, 0.5066], ["O", 0.2339, 0.5274, 0.9481], ["La", 0.0218, 0.8871, 0.906], ["Be", 0.3721, 0.9437, 0.6565], ["O", 0.5909, 0.0794, 0.8842], ["La", 0.3989, 0.8806, 0.5425], ["Be", 0.6676, 0.7632, 0.7481], ["O", 0.2812, 0.9471, 0.958], ["O", 0.3754, 0.0581, 0.6883], ["O", 0.4849, 0.3634, 0.7876], ["La", 0.2529, 0.921, 0.815], ["La", 0.5742, 0.5687, 0.8152], ["O", 0.68, 0.1172, 0.7707], ["La", 0.886, 0.3342, 0.7892], ["O", 0.7257, 0.347, 0.7438], ["O", 0.669, 0.416, 0.6597], ["O", 0.5434, 0.7086, 0.5438], ["Be", 0.7397, 0.2005, 0.7306], ["O", 0.5097, 0.8818, 0.6641], ["La", 0.2404, 0.4134, 0.6502], ["O", 0.9477, 0.2169, 0.9474], ["O", 0.2289, 0.4369, 0.8705], ["O", 0.6155, 0.4228, 0.868], ["La", 0.7368, 0.8167, 0.5592], ["O", 0.0454, 0.0158, 0.4767], ["La", 0.1504, 0.9962, 0.6144], ["La", 0.8872, 0.216, 0.6131], ["Be", 0.8006, 0.3634, 0.5171], ["O", 0.8426, 0.9207, 0.8605], ["O", 0.708, 0.7104, 0.8557], ["Be", 0.3253, 0.1741, 0.6689], ["O", 0.1619, 0.0428, 0.8733], ["O", 0.1918, 0.8857, 0.5531], ["O", 0.5866, 0.986, 0.5557], ["O", 0.0621, 0.5618, 0.4858], ["O", 0.408, 0.283, 0.6618], ["O", 0.9044, 0.7604, 0.8022], ["O", 0.458, 0.4387, 0.5494], ["La", 0.2805, 0.3333, 0.8045], ["La", 0.5893, 0.2219, 0.8282], ["O", 0.7585, 0.4226, 0.956], ["La", 0.1074, 0.796, 0.7115], ["O", 0.7715, 0.9695, 0.6131], ["O", 0.5299, 0.7846, 0.7457], ["O", 0.7316, 0.0132, 0.9539], ["O", 0.6667, 0.2378, 0.6022], ["Be", 0.4255, 0.7459, 0.8621], ["Be", 0.658, 0.2817, 0.6497], ["O", 0.1758, 0.7756, 0.8719], ["O", 0.9287, 0.7099, 0.8851], ["O", 0.2307, 0.3366, 0.7296], ["Be", 0.1431, 0.4562, 0.7371], ["La", 0.5868, 0.1733, 0.526], ["O", 0.4003, 0.052, 0.7945], ["O", 0.8806, 0.8723, 0.4524], ["O", 0.949, 0.4046, 0.6365], ["La", 0.5758, 0.0504, 0.6275], ["O", 0.5301, 0.5541, 0.4763], ["La", 0.3785, 0.0775, 0.9053], ["O", 0.2133, 0.2969, 0.4876], ["Be", 0.2727, 0.598, 0.7499], ["Be", 0.8333, 0.6455, 0.7919], ["O", 0.8327, 0.2458, 0.8608], ["La", 0.5262, 0.0005, 0.739], ["La", 0.0215, 0.2114, 0.5071], ["O", 0.1875, 0.5239, 0.7814], ["O", 0.9439, 0.6843, 0.6851], ["La", 0.867, 0.9728, 0.7847], ["O", 0.1602, 0.3032, 0.9385], ["O", 0.0802, 0.2391, 0.8028], ["O", 0.7736, 0.2303, 0.4949], ["O", 0.2077, 0.5671, 0.7041], ["O", 0.1671, 0.4968, 0.5789], ["O", 0.0893, 0.7487, 0.9633], ["O", 0.8992, 0.8685, 0.9829], ["La", 0.8137, 0.5301, 0.8928], ["O", 0.4331, 0.6301, 0.8887], ["O", 0.0225, 0.1271, 0.5717], ["La", 0.5931, 0.5205, 0.5995], ["O", 0.7366, 0.6804, 0.615], ["O", 0.8862, 0.1621, 0.7344], ["O", 0.0114, 0.9456, 0.6694], ["O", 0.8696, 0.53, 0.8174], ["O", 0.6362, 0.622, 0.9844], ["O", 0.452, 0.0235, 0.4862], ["La", 0.3022, 0.7438, 0.9363], ["La", 0.8222, 0.8415, 0.6659], ["O", 0.9038, 0.3427, 0.5512], ["O", 0.0838, 0.9641, 0.765], ["La", 0.5125, 0.3905, 0.7146], ["O", 0.693, 0.4425, 0.5313], ["O", 0.3694, 0.9942, 0.6069], ["O", 0.421, 0.5794, 0.7495], ["O", 0.7407, 0.8764, 0.7355], ["O", 0.005, 0.418, 0.7337], ["O", 0.4158, 0.8746, 0.8815], ["O", 0.387, 0.3847, 0.9875], ["O", 0.9028, 0.3889, 0.4663], ["La", 0.8532, 0.4987, 0.6942], ["Be", 0.5608, 0.4387, 0.5157], ["O", 0.0163, 0.4601, 0.896], ["La", 0.2789, 0.4999, 0.5185], ["La", 0.0465, 0.2291, 0.8763], ["La", 0.4216, 0.4252, 0.9075], ["O", 0.6969, 0.7363, 0.4839], ["O", 0.7232, 0.6397, 0.7606], ["La", 0.0865, 0.6012, 0.8435], ["La", 0.7369, 0.2124, 0.9281], ["Be", 0.5858, 0.6657, 0.4999], ["O", 0.3584, 0.4346, 0.4371], ["Be", 0.4182, 0.7216, 0.7691], ["O", 0.1223, 0.1081, 0.9845], ["O", 0.5096, 0.8037, 0.9584], ["O", 0.3976, 0.2508, 0.8661]]}, "definitions": "The barrier for holes is the channel's valence edge less the insulator's, and that for electrons is the insulator's conduction edge less the channel's. By our own rule, the glass's valence edge passes over one filled level for every 20 anions, which in oxides usually puts it 0.2 to 0.7 eV under the highest, and with nitrogen can put it further. Its conduction edge passes over up to as many empty levels that are spread over fewer than ten atoms.", "run_times": ["r²SCAN and HSE06 on the channel's crystal in our DFT code (8 atoms): 40 s on 16 vCPUs (AMD EPYC).", "melt, quench and vibrations of the glass with PET-MAD, 6 runs (101 atoms): 2,463 to 2,629 s each on 4 vCPUs (AMD EPYC).", "r²SCAN relaxation of the glass in our DFT code, 6 runs (101 atoms): 337 to 591 s each on 16 vCPUs (AMD EPYC, Intel Xeon).", "levels of the glass in our DFT code, once with HSE06 and twice with dielectric-dependent PBE0, 6 runs (101 atoms): 236 to 787 s each on 16 vCPUs (AMD EPYC, Intel Xeon).", "melt and quench of the insulator on the channel with PET-MAD, 10 runs (219 atoms): 1,237 to 3,216 s each on 16 vCPUs (AMD EPYC).", "r²SCAN relaxation of the stack in our DFT code, 10 runs (219 atoms): 175 to 739 s each on 16 vCPUs (AMD EPYC, Intel Xeon)."]}